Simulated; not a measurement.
{"formula": "La2Ag4InSn3", "space_group": "P-4m2", "property": "plasma frequency and Fermi velocity", "method": {"name": "r²SCAN", "program": "The DFT code and BoltzTraP2 26.3.1", "known_error": "In our tests on 28 metals, its plasma frequencies missed the measured ones by 13% in the median and were mostly too high, most of all in the magnets Fe and FeSn, at 1.7 and 2.6 times the measured."}, "notes": ["BoltzTraP2 interpolated the bands from 550 irreducible k-points. The sums over the Fermi surface are at 300 K, without spin–orbit coupling. The plasma frequency is Drude's, unscreened. All electrons are taken to have one mean free path λ, which isn't calculated. Correlations that make electrons heavier are left out."], "values": {"plasma_frequency_eV": 3.85, "rms_fermi_velocity_1e5_m_per_s": 5.95, "resistivity_times_mean_free_path_1e-16_ohm_m2": 20.8, "lowest_plasma_frequency_eV": 2.88, "highest_plasma_frequency_eV": 4.25, "resistivity_times_mean_free_path_along_best_axis_1e-16_ohm_m2": 17.1, "resistivity_times_mean_free_path_along_worst_axis_1e-16_ohm_m2": 36.1}, "structure": {"cell": {"a": 4.55, "c": 11.819}, "sites": [["La", "2g", 0, 0.5, 0.2393], ["Ag", "1a", 0, 0, 0], ["Ag", "1b", 0.5, 0.5, 0], ["Ag", "2g", 0, 0.5, 0.6398], ["In", "1c", 0.5, 0.5, 0.5], ["Sn", "1d", 0, 0, 0.5], ["Sn", "2g", 0, 0.5, 0.8649]], "relaxed_in": "r²SCAN", "starting_structure": "a calculated one from the Alexandria database"}, "ground_state": {"method": "r²SCAN", "program": "dft", "energy_above_hull_meV_per_atom": 23, "magnetic_order": "none"}, "notes_on_the_results": {"notes": ["The plasma frequency is 4.25 eV in the ab plane and 2.88 along c, with a root mean square of 3.85. On their own k-mesh, these sums have 0.39 states per eV and atom at the Fermi level.", "The resistivity times λ is 17.1 × 10⁻¹⁶ Ω m² in the ab plane and 36.1 along c, with a harmonic mean of 20.8."]}, "run_times": {"this_property": ["r²SCAN single point with band energies (10 atoms, 196 k-points, bands at 40 k-points): 27 s on 4 vCPUs (AMD EPYC).", "r²SCAN single point with band energies, 6 runs (10 atoms, 196 k-points): from 12 s (bands at 93 k-points) to 43 s (bands at 320 k-points) on 16 vCPUs (AMD EPYC), summing to 3.2 min.", "BoltzTraP2, band interpolation and Boltzmann transport, 4 runs (10 atoms, 5 bands): from 4 s (40 irreducible k-points) to 8 s (550 irreducible k-points) on 4 vCPUs (AMD EPYC), summing to 22 s.", "Together these used 54 vCPU-minutes."]}}